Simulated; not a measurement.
{"formula": "CeNF", "space_group": "P4/nmm", "property": "electric field gradients and quadrupole couplings", "method": {"name": "r²SCAN", "program": "dft", "known_error": "In our tests on 74 crystals, 83 quadrupole couplings of various elements lay typically 10% from the measured ones, and within 25% four times in five, though small ones can be far off."}, "notes": ["The gradients are for atoms at rest. Vzz is the tensor's principal value of largest size. A coupling is the size of eQVzz/h, for the isotope's tabulated quadrupole moment Q (Stone, IAEA, INDC(NDS)-0833, 2021).", "Spin–orbit coupling is left out, which can move the gradients at and beside Ce. In our tests it moved some heavy elements' by next to nothing, and Bi's in Bi₂Se₃ by over half.", "The remaining notes are on the crystal's structure and ground state.", "The gap in r²SCAN is typically 20 to 30% too narrow, by our tests."], "values": {"sites": {"Ce": {"Vzz_1e21_V_per_m2": 7.37, "asymmetry": 0.0}, "N": {"Vzz_1e21_V_per_m2": 0.036, "asymmetry": 0.0, "Vzz_axis": "along c", "isotope": "14N", "quadrupole_coupling_size_MHz": 0.018, "highest_NQR_line_MHz": 0.013}, "F": {"Vzz_1e21_V_per_m2": 0.77, "asymmetry": 0.0}}}, "structure": {"origin_choice": 2, "cell": {"a": 3.922, "c": 5.708}, "sites": [["Ce", "2c", 0.25, 0.25, 0.206], ["N", "2a", 0.75, 0.25, 0], ["F", "2b", 0.75, 0.25, 0.5]], "relaxed_in": "r²SCAN", "starting_structure": "a calculated one, made by putting other elements into a structure from the Materials Project or the Crystallography Open Database and relaxing it with the learned potential PET-OMat"}, "ground_state": {"method": "r²SCAN", "program": "dft", "energy_above_hull_meV_per_atom": 0, "magnetic_order": "none"}, "notes_on_the_results": {"notes": ["By Löwdin's projections, N's p orbital along the axis of Vzz holds 1.33 electrons, and the two across it 1.30 each on average. These counts move charge from anions to cations, so they compare only between sites with like neighbours, and to about 0.03 electron. In our tests an imbalance of under 0.2 electron followed the gradient poorly."]}, "run_times": {"this_property": ["r²SCAN single point with electric field gradients (6 atoms, 490 k-points): 21 s on 4 vCPUs (Intel Xeon).", "r²SCAN single point (6 atoms, 490 k-points): 17 s on 4 vCPUs (Intel Xeon).", "Together these used 2.5 vCPU-minutes."]}}